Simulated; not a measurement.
{"formula": "Y2RhSn4", "space_group": "Amm2", "property": "Mössbauer parameters", "of": {"nucleus": "119Sn"}, "method": {"name": "r²SCAN", "program": "dft", "known_error": "In our tests its isomer shifts missed 27 measured ones by 0.12 mm/s on average, and its splittings were typically a quarter off, and too large for tin(II)."}, "notes": ["The parameters are for atoms at rest. Velocities are for the γ ray of 23.87 keV. The splitting has the sign of eQVzz, for the excited level's tabulated quadrupole moment Q of −132 mb (Stone, IAEA, INDC(NDS)-0833, 2021). A site's number counts its element's sites in the structure's order.", "The isomer shift is against CaSnO₃ or SnO₂, from the density at the nucleus by a straight line that is fitted to the measured shifts of 27 sites. How well it ranks similar crystals hasn't been tested.", "Spin–orbit coupling is left out, which can move the gradients at and beside Sn. In our tests it moved some heavy elements' by next to nothing, and Bi's in Bi₂Se₃ by over half.", "Where the asymmetry is near 1, the signs and Vzz's axis say little."], "values": {"sites": {"Sn1": {"isomer_shift_mm_per_s": 1.89, "quadrupole_splitting_mm_per_s": -1.91, "Vzz_1e21_V_per_m2": 22.9, "asymmetry": 0.17, "Vzz_axis": "along a"}, "Sn2": {"isomer_shift_mm_per_s": 1.81, "quadrupole_splitting_mm_per_s": -0.63, "Vzz_1e21_V_per_m2": 7.56, "asymmetry": 0.15, "Vzz_axis": "along a"}, "Sn3": {"isomer_shift_mm_per_s": 2.22, "quadrupole_splitting_mm_per_s": 1.42, "Vzz_1e21_V_per_m2": -15.3, "asymmetry": 0.89, "Vzz_axis": "along b"}, "Sn4": {"isomer_shift_mm_per_s": 1.91, "quadrupole_splitting_mm_per_s": -2.02, "Vzz_1e21_V_per_m2": 24.4, "asymmetry": 0.07, "Vzz_axis": "along b"}}, "mean_isomer_shift_mm_per_s": 1.96}, "structure": {"cell": {"a": 4.458, "b": 4.471, "c": 17.355}, "sites": [["Y", "2a", 0, 0, 0], ["Y", "2b", 0.5, 0, 0.2128], ["Rh", "2a", 0, 0, 0.7924], ["Sn", "2a", 0, 0, 0.3681], ["Sn", "2a", 0, 0, 0.6466], ["Sn", "2b", 0.5, 0, 0.5376], ["Sn", "2b", 0.5, 0, 0.8678]], "relaxed_in": "r²SCAN", "starting_structure": "a guess, made by putting other elements into a structure that a learned potential had relaxed, and scaling its cell"}, "ground_state": {"method": "r²SCAN", "program": "dft", "energy_above_hull_meV_per_atom": 64, "magnetic_order": "none"}, "notes_on_the_results": {"notes": ["By Löwdin's projections, Sn1's valence shell holds 1.37 s and 2.75 p electrons, of which the p orbital along the axis of Vzz holds 0.79 electrons, and the two across it 0.98 each on average; Sn3's valence shell holds 1.44 s and 2.76 p electrons, of which the p orbital along the axis of Vzz holds 1.08 electrons, and the two across it 0.84 each on average; Sn4's valence shell holds 1.37 s and 2.75 p electrons, of which the p orbital along the axis of Vzz holds 0.77 electrons, and the two across it 0.99 each on average. These counts move charge from anions to cations, so they compare only between sites with like neighbours, and to about 0.03 electron. In our tests such counts followed large changes of a gradient, but not always those of about 10%. In a few test crystals an s electron was worth about +3.6 mm/s of shift, and a p electron −0.4."]}, "run_times": {"this_property": ["r²SCAN single point with electric field gradients, 2 runs (7 atoms): 16 s (1,050 k-points) and 26 s (2,400 k-points) on 16 vCPUs (AMD EPYC).", "r²SCAN single point (7 atoms, 512 k-points): 39 s on 4 vCPUs (AMD EPYC).", "Together these used 14 vCPU-minutes."]}}